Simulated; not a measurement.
{"series": "β-Hydride elimination from X in W(O)X4, in the gas", "what_changes": "the ligand X", "about": "These values are gathered from the members' own records, and the series may have further members that aren't given here. A pair of members is compared in the methods that have both. The methods disagree on it if two put it in opposite orders, each by more than any stated margin, and it's otherwise too close to tell if one is within that margin. Signs are counted likewise. A percentage is null where the mean size is within the margin. Agreement between methods doesn't show that they're right.", "quantities": [{"quantity": "the reaction's enthalpy at 298 K, in kJ/mol", "methods_and_checks": ["Single points, in Gaussian bases, on PBE0-D3(BJ) structures, with shared vibrational and spin–orbit terms. CCSD(T) is in a triple-zeta basis, with MP2's correction to quadruple zeta. A member may never have been made. The check that follows covers only the members that are marked as within it. On 16 measured enthalpies of reductive elimination (of H2, CH4, SiH4 or a halogen, mostly from groups 13 and 14), ωB97M-V is off by a mean of 11 kJ/mol (3.7%), and passes the marks that were set beforehand."], "members": [{"member": "W(O)Et4 (X = Et)", "ωB97M-V": 76.9, "PBE0-D3(BJ)": 89.4, "r²SCAN-D4": 85.4, "ωB97M(2)": 83.2, "CCSD(T)": 80.2}, {"member": "WO(NMe2)4 (X = NMe2, dimethylamido)", "ωB97M-V": 108.0, "PBE0-D3(BJ)": 123.8, "r²SCAN-D4": 128.7, "ωB97M(2)": 123.6, "CCSD(T)": 124.0}, {"member": "WO(OiPr)4 (X = OiPr, isopropoxo)", "ωB97M-V": 147.3, "PBE0-D3(BJ)": 149.5, "r²SCAN-D4": 153.4, "ωB97M(2)": 152.9}], "agreement": {"margin": 4.0, "all methods": {"on_each_member's_sign": {"agree": 3, "disagree": 0}, "on_each_pair's_order": {"agree": 3, "disagree": 0}}, "PBE0-D3(BJ) against ωB97M-V": {"on_each_member's_sign": {"agree": 3, "disagree": 0}, "on_each_pair's_order": {"agree": 3, "disagree": 0}, "mean_difference": 10.2, "mean_absolute_difference_as_percent_of_the_mean_size": 9.2, "mean_absolute_difference_in_changes_between_members_as_percent_of_their_mean_size": 19.3}, "r²SCAN-D4 against ωB97M-V": {"on_each_member's_sign": {"agree": 3, "disagree": 0}, "on_each_pair's_order": {"agree": 3, "disagree": 0}, "mean_difference": 11.8, "mean_absolute_difference_as_percent_of_the_mean_size": 10.6, "mean_absolute_difference_in_changes_between_members_as_percent_of_their_mean_size": 20.7}, "ωB97M(2) against ωB97M-V": {"on_each_member's_sign": {"agree": 3, "disagree": 0}, "on_each_pair's_order": {"agree": 3, "disagree": 0}, "mean_difference": 9.17, "mean_absolute_difference_as_percent_of_the_mean_size": 8.3, "mean_absolute_difference_in_changes_between_members_as_percent_of_their_mean_size": 14.2}, "CCSD(T) against ωB97M-V": {"on_each_member's_sign": {"agree": 2, "disagree": 0}, "on_each_pair's_order": {"agree": 1, "disagree": 0}, "mean_difference": 9.65, "mean_absolute_difference_as_percent_of_the_mean_size": 10.4, "mean_absolute_difference_in_changes_between_members_as_percent_of_their_mean_size": 40.8}}}, {"quantity": "the saddle point's enthalpy over the separate reactants at 298 K, in kJ/mol", "methods_and_checks": ["Single points, in Gaussian bases, on PBE0-D3(BJ) structures, with shared vibrational and spin–orbit terms. CCSD(T) is in a triple-zeta basis, with MP2's correction to quadruple zeta. A member may never have been made. The check that follows covers only the members that are marked as within it. A check on 9 measured activation energies (of β-hydride elimination from alkyls of B, Al and Ga, and of the decay of SiH4, Si2H6 and GeH4) missed its marks, as only 5 gave a saddle in PBE0. With ωB97M-V added for such saddles, 9 of the same cases give one, and ωB97M-V is off by a mean of 10 kJ/mol (6.3%), and most on Si2H6, whose saddle lies under its products. Its changes between like molecules are 83% off, and too few are clear for a verdict."], "members": [{"member": "WO(NMe2)4 (X = NMe2, dimethylamido)", "ωB97M-V": 153.5, "PBE0-D3(BJ)": 169.0, "r²SCAN-D4": 159.9, "ωB97M(2)": 152.6, "CCSD(T)": 153.1}, {"member": "WO(OiPr)4 (X = OiPr, isopropoxo)", "ωB97M-V": 172.9, "PBE0-D3(BJ)": 180.3, "r²SCAN-D4": 168.8, "ωB97M(2)": 171.9}], "agreement": {"margin": 4.0, "all methods": {"on_each_member's_sign": {"agree": 2, "disagree": 0}, "on_each_pair's_order": {"agree": 1, "disagree": 0}}, "PBE0-D3(BJ) against ωB97M-V": {"on_each_member's_sign": {"agree": 2, "disagree": 0}, "on_each_pair's_order": {"agree": 1, "disagree": 0}, "mean_difference": 11.5, "mean_absolute_difference_as_percent_of_the_mean_size": 7.0, "mean_absolute_difference_in_changes_between_members_as_percent_of_their_mean_size": 41.8}, "r²SCAN-D4 against ωB97M-V": {"on_each_member's_sign": {"agree": 2, "disagree": 0}, "on_each_pair's_order": {"agree": 1, "disagree": 0}, "mean_difference": 1.15, "mean_absolute_difference_as_percent_of_the_mean_size": 3.2, "mean_absolute_difference_in_changes_between_members_as_percent_of_their_mean_size": 54.1}, "ωB97M(2) against ωB97M-V": {"on_each_member's_sign": {"agree": 2, "disagree": 0}, "on_each_pair's_order": {"agree": 1, "disagree": 0}, "mean_difference": -0.95, "mean_absolute_difference_as_percent_of_the_mean_size": 0.6, "mean_absolute_difference_in_changes_between_members_as_percent_of_their_mean_size": 0.5}}}]}